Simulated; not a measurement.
{"formula": "Zn2Ge2As3P", "space_group": "C2", "property": "electronic permittivity and Born charges", "method": {"name": "HSE06 perturbation theory, with the ions held, on the structure from r²SCAN", "program": "dft", "known_error": "In our tests of HSE06 on 19 crystals without moments, the electronic permittivity was typically 2% from the measured one, and at worst 35% too low."}, "notes": ["The structure's stability wasn't tested in HSE06."], "caution": "Some of these results are doubtful; see the notes after them.", "values": {"electronic_permittivity": null, "refractive_index": null, "principal_refractive_indices": null, "birefringence": null, "reflectance_below_the_gap": null, "electronic_polarisability_Å3_per_formula_unit": null, "electronic_permittivity_tensor": null, "born_charges_e": null}, "structure": {"cell": {"a": 12.392, "b": 5.625, "c": 5.605, "beta": 116.63}, "sites": [["Zn", "4c", 0.1208, 0, 0.8613], ["Ge", "4c", 0.1236, 0.4862, 0.3787], ["As", "2a", 0, 0.7393, 0], ["As", "4c", 0.2499, 0.2405, 0.2488], ["P", "2b", 0, 0.2484, 0.5]], "relaxed_in": "r²SCAN", "starting_structure": "a calculated one from the Open Quantum Materials Database"}, "ground_state": {"method": "r²SCAN", "program": "dft", "energy_above_hull_meV_per_atom": 3, "magnetic_order": "none"}, "notes_on_the_results": {"notes": ["The numbers that follow are only as calculated, and are too unsure to count as results. The response to a field didn't converge with the k-points of our usual mesh, and no finer one was run.", "Electronic permittivity ε∞, with the ions held: 10.43 along b, and from 10.23 to 10.71 in the plane of a and c, with a mean of 10.46. Well below the gap and above the vibrations, the mean gives a refractive index of 3.234, and the birefringence is 0.074.", "Born charges in e, as means over directions: Zn +1.74, Ge +1.90, As1 −1.69 (principal values −1.98, −1.69 and −1.41), As2 −1.72 (principal values −2.02, −1.66 and −1.48), P −2.16.", "Where the gap without exact exchange is narrow or closed, as it is here, HSE06's electronic permittivity can be far off.", "The remaining notes are on the crystal's structure and ground state.", "At its size, the gap in r²SCAN is typically 20 to 40% too narrow, by our tests, and can be under half the real one."]}, "run_times": {"this_property": ["HSE06 single point (8 atoms, 48 k-points): 53 s on 16 vCPUs (AMD EPYC).", "HSE06 DFPT permittivity and Born charges with their ground state (8 atoms, 48 k-points): 13 min on 16 vCPUs (Intel Xeon).", "Together these used 3.7 vCPU-hours."]}}